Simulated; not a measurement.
{"series": "Permittivity and gap: a (111) superlattice of perovskite CaTiO₃ and another oxide, with 3 and 1 planes of cations in turn, stress-free", "what_changes": "that oxide", "about": "These values are gathered from the members' own records, and the series may have further members that aren't given here. A pair of members is compared in the methods that have both. The methods disagree on it if two put it in opposite orders, each by more than any stated margin, and it's otherwise too close to tell if one is within that margin. Signs are counted likewise. A percentage is null where the mean size is within the margin. Agreement between methods doesn't show that they're right.", "quantities": [{"quantity": "1000 over the static permittivity normal to the layers", "methods_and_checks": ["DFT in VASP at 0 K, in small ordered cells, from structures that the learned potential PET-MAD proposed. Each functional has its own relaxations. A ferroelectric cell's permittivity is that of one frozen domain. So a dopant or strain that makes it more polar can lower it here, and yet raise it at room temperature, by bringing the Curie point nearer. No such permittivity has a check against measurements. Of the checks against measurements that bear on such cells, r²SCAN+rVV10 passed 2 and missed 2, as the members' records say. None was of a superlattice. Undoped CaTiO₃'s permittivity in r²SCAN+rVV10 is about 290 to 590 along its axes, against a measured 170 at room temperature (quoted by Železný and others)."], "members": [{"member": "CaHfO₃", "r²SCAN+rVV10": 11.2, "PBEsol": 9.3, "LDA": 13.0}, {"member": "CaZrO₃", "r²SCAN+rVV10": 9.0, "PBEsol": 7.4, "LDA": 11.4}], "agreement": {"margin": 0.3, "all methods": {"on_each_member's_sign": {"agree": 2, "disagree": 0}, "on_each_pair's_order": {"agree": 1, "disagree": 0}}, "PBEsol against r²SCAN+rVV10": {"on_each_member's_sign": {"agree": 2, "disagree": 0}, "on_each_pair's_order": {"agree": 1, "disagree": 0}, "mean_difference": -1.75, "mean_absolute_difference_as_percent_of_the_mean_size": 17.3, "mean_absolute_difference_in_changes_between_members_as_percent_of_their_mean_size": 13.6}, "LDA against r²SCAN+rVV10": {"on_each_member's_sign": {"agree": 2, "disagree": 0}, "on_each_pair's_order": {"agree": 1, "disagree": 0}, "mean_difference": 2.1, "mean_absolute_difference_as_percent_of_the_mean_size": 20.8, "mean_absolute_difference_in_changes_between_members_as_percent_of_their_mean_size": 27.3}}}, {"quantity": "1000 over the mean static permittivity", "methods_and_checks": ["DFT in VASP at 0 K, in small ordered cells, from structures that the learned potential PET-MAD proposed. Each functional has its own relaxations. A ferroelectric cell's permittivity is that of one frozen domain. So a dopant or strain that makes it more polar can lower it here, and yet raise it at room temperature, by bringing the Curie point nearer. No such permittivity has a check against measurements. Of the checks against measurements that bear on such cells, r²SCAN+rVV10 passed 2 and missed 2, as the members' records say. None was of a superlattice. Undoped CaTiO₃'s permittivity in r²SCAN+rVV10 is about 290 to 590 along its axes, against a measured 170 at room temperature (quoted by Železný and others)."], "members": [{"member": "CaHfO₃", "r²SCAN+rVV10": 9.0, "PBEsol": 7.3, "LDA": 11.6}, {"member": "CaZrO₃", "r²SCAN+rVV10": 7.4, "PBEsol": 6.0, "LDA": 10.4}], "agreement": {"margin": 0.3, "all methods": {"on_each_member's_sign": {"agree": 2, "disagree": 0}, "on_each_pair's_order": {"agree": 1, "disagree": 0}}, "PBEsol against r²SCAN+rVV10": {"on_each_member's_sign": {"agree": 2, "disagree": 0}, "on_each_pair's_order": {"agree": 1, "disagree": 0}, "mean_difference": -1.55, "mean_absolute_difference_as_percent_of_the_mean_size": 18.9, "mean_absolute_difference_in_changes_between_members_as_percent_of_their_mean_size": 18.7}, "LDA against r²SCAN+rVV10": {"on_each_member's_sign": {"agree": 2, "disagree": 0}, "on_each_pair's_order": {"agree": 1, "disagree": 0}, "mean_difference": 2.8, "mean_absolute_difference_as_percent_of_the_mean_size": 34.1, "mean_absolute_difference_in_changes_between_members_as_percent_of_their_mean_size": 25.0}}}, {"quantity": "the permittivity between fields of ±1 MV/cm normal to the layers", "methods_and_checks": ["DFT in VASP at 0 K, in small ordered cells, from structures that the learned potential PET-MAD proposed. Each functional has its own relaxations. Of the checks against measurements that bear on such cells, r²SCAN+rVV10 passed none and missed 1, as the members' records say. None was of a superlattice."], "members": [{"member": "CaHfO₃", "r²SCAN+rVV10": 86.5, "PBEsol": 103.0, "LDA": 75.3}, {"member": "CaZrO₃", "r²SCAN+rVV10": 105.0, "PBEsol": 123.0, "LDA": 84.4}], "agreement": {"margin": 2.5, "all methods": {"on_each_member's_sign": {"agree": 2, "disagree": 0}, "on_each_pair's_order": {"agree": 1, "disagree": 0}}, "PBEsol against r²SCAN+rVV10": {"on_each_member's_sign": {"agree": 2, "disagree": 0}, "on_each_pair's_order": {"agree": 1, "disagree": 0}, "mean_difference": 17.2, "mean_absolute_difference_as_percent_of_the_mean_size": 18.0, "mean_absolute_difference_in_changes_between_members_as_percent_of_their_mean_size": 8.1}, "LDA against r²SCAN+rVV10": {"on_each_member's_sign": {"agree": 2, "disagree": 0}, "on_each_pair's_order": {"agree": 1, "disagree": 0}, "mean_difference": -15.9, "mean_absolute_difference_as_percent_of_the_mean_size": 16.6, "mean_absolute_difference_in_changes_between_members_as_percent_of_their_mean_size": 50.8}}}, {"quantity": "the gap, in eV", "methods_and_checks": ["DFT in VASP at 0 K, in small ordered cells, from structures that the learned potential PET-MAD proposed. Each functional has its own relaxations, but for the hybrids and any G₀W₀, which are on the r²SCAN+rVV10 structures. Of the checks against measurements that bear on such cells, HSE06 passed 1 and missed none, as the members' records say. None was of a superlattice."], "members": [{"member": "CaHfO₃", "r²SCAN+rVV10": 3.09, "PBEsol": 2.67, "LDA": 2.67, "HSE06": 4.25, "dielectric-dependent hybrid": 4.27}, {"member": "CaZrO₃", "r²SCAN+rVV10": 3.05, "PBEsol": 2.65, "LDA": 2.66, "HSE06": 4.22, "dielectric-dependent hybrid": 4.22}], "agreement": {"margin": 0.02, "all methods": {"on_each_member's_sign": {"agree": 2, "disagree": 0}, "on_each_pair's_order": {"agree": 0, "disagree": 0, "too_close_to_tell": 1}}, "PBEsol against r²SCAN+rVV10": {"on_each_member's_sign": {"agree": 2, "disagree": 0}, "on_each_pair's_order": {"agree": 0, "disagree": 0, "too_close_to_tell": 1}, "mean_difference": -0.41, "mean_absolute_difference_as_percent_of_the_mean_size": 13.4, "mean_absolute_difference_in_changes_between_members_as_percent_of_their_mean_size": 50.0}, "LDA against r²SCAN+rVV10": {"on_each_member's_sign": {"agree": 2, "disagree": 0}, "on_each_pair's_order": {"agree": 0, "disagree": 0, "too_close_to_tell": 1}, "mean_difference": -0.405, "mean_absolute_difference_as_percent_of_the_mean_size": 13.2, "mean_absolute_difference_in_changes_between_members_as_percent_of_their_mean_size": 75.0}, "HSE06 against r²SCAN+rVV10": {"on_each_member's_sign": {"agree": 2, "disagree": 0}, "on_each_pair's_order": {"agree": 1, "disagree": 0}, "mean_difference": 1.17, "mean_absolute_difference_as_percent_of_the_mean_size": 37.9, "mean_absolute_difference_in_changes_between_members_as_percent_of_their_mean_size": 25.0}, "dielectric-dependent hybrid against r²SCAN+rVV10": {"on_each_member's_sign": {"agree": 2, "disagree": 0}, "on_each_pair's_order": {"agree": 1, "disagree": 0}, "mean_difference": 1.17, "mean_absolute_difference_as_percent_of_the_mean_size": 38.3, "mean_absolute_difference_in_changes_between_members_as_percent_of_their_mean_size": 25.0}}}]}